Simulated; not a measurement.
{"formula": "InTiF6", "space_group": "P-1", "property": "infrared spectrum", "method": {"name": "r²SCAN+U (U = 1.4 eV on Ti), from the harmonic vibrations at Γ and the Born charges, with those charges from Berry phases, and with the electronic permittivity in HSE06", "program": "dft", "known_error": "In our tests of r²SCAN on 200 measured infrared and Raman lines of 41 crystals, half of the frequencies were within 1.6% and nine in ten within 7%, soft ones worst, but no intensity was compared with a measurement; none of those tests was on a magnet."}, "notes": ["In our tests HSE06's electronic permittivity was 5% below the measured one in MnO, and 7 to 25% below PBEsol+U's in four oxides.", "By symmetry, the optical modes are 9Ag, seen in Raman spectra alone; and 12Au, seen in infrared spectra alone.", "Only a few kinds of bond are examined in naming a mode's motion, so it may also stretch others.", "The lines are at their harmonic, transverse frequencies. Stability away from Γ wasn't calculated. Intensities are areas, averaged over directions and for a mole of the formula as it's written. A relative one has the largest as 100, and is null where symmetry forbids the line. Only the main shares of the kinetic energy are given.", "The remaining notes are on the crystal's structure and ground state.", "In our tests on five chlorides and bromides, the gap in r²SCAN with a U was up to 1.5 eV too narrow. We have tested no fluoride, whose gap may be several eV too narrow.", "r²SCAN+U can choose the wrong magnetic order, or give one to a crystal that really has none.", "A U can give moments to a compound with one d electron that really has none, as it does the metal SrVO₃, and VO₂, whose ions really pair.", "With a U, an order of the d orbitals can distort a crystal far more than it really does."], "caution": "Some of these results are doubtful; see the notes after them.", "values": {"infrared_active_lines": 12, "strongest_line_cm-1": 515, "its_intensity_km_per_mol": 762, "total_intensity_km_per_mol": 2744, "highest_polar_longitudinal_frequency_cm-1": 664, "lines": [{"frequency_cm-1": 81, "symmetry": "Ag", "relative_intensity": null, "raman_active": true, "kinetic_energy": "F 100%"}, {"frequency_cm-1": 111, "symmetry": "Ag", "relative_intensity": null, "raman_active": true, "kinetic_energy": "F 100%"}, {"frequency_cm-1": 133, "symmetry": "Au", "relative_intensity": 11, "raman_active": false, "kinetic_energy": "F 87%"}, {"frequency_cm-1": 136, "symmetry": "Au", "relative_intensity": 7, "raman_active": false, "kinetic_energy": "F 90%"}, {"frequency_cm-1": 160, "symmetry": "Au", "relative_intensity": 12, "raman_active": false, "kinetic_energy": "F 72%, In 26%"}, {"frequency_cm-1": 190, "symmetry": "Au", "relative_intensity": 10, "raman_active": false, "kinetic_energy": "F 52%, In 30%, Ti 18%"}, {"frequency_cm-1": 194, "symmetry": "Au", "relative_intensity": 10, "raman_active": false, "kinetic_energy": "F 56%, In 26%, Ti 18%"}, {"frequency_cm-1": 203, "symmetry": "Ag", "relative_intensity": null, "raman_active": true, "kinetic_energy": "F 100%"}, {"frequency_cm-1": 212, "symmetry": "Au", "relative_intensity": 11, "raman_active": false, "kinetic_energy": "F 83%"}, {"frequency_cm-1": 221, "symmetry": "Ag", "relative_intensity": null, "raman_active": true, "kinetic_energy": "F 100%"}, {"frequency_cm-1": 245, "symmetry": "Ag", "relative_intensity": null, "raman_active": true, "kinetic_energy": "F 100%"}, {"frequency_cm-1": 267, "symmetry": "Ag", "relative_intensity": null, "raman_active": true, "kinetic_energy": "F 100%"}, {"frequency_cm-1": 280, "symmetry": "Ag", "relative_intensity": null, "raman_active": true, "kinetic_energy": "F 100%"}, {"frequency_cm-1": 345, "symmetry": "Au", "relative_intensity": 15, "raman_active": false, "kinetic_energy": "Ti 46%, F 32%, In 22%"}, {"frequency_cm-1": 363, "symmetry": "Au", "relative_intensity": 16, "raman_active": false, "kinetic_energy": "Ti 48%, F 34%, In 18%"}, {"frequency_cm-1": 372, "symmetry": "Au", "relative_intensity": 4, "raman_active": false, "kinetic_energy": "Ti 48%, F 31%, In 22%"}, {"frequency_cm-1": 447, "symmetry": "Ag", "relative_intensity": null, "raman_active": true, "kinetic_energy": "F 100%", "motion": "stretches In–F and Ti–F"}, {"frequency_cm-1": 498, "symmetry": "Au", "relative_intensity": 83, "raman_active": false, "kinetic_energy": "F 82%", "motion": "stretches Ti–F and In–F"}, {"frequency_cm-1": 508, "symmetry": "Au", "relative_intensity": 80, "raman_active": false, "kinetic_energy": "F 82%", "motion": "stretches Ti–F and In–F"}, {"frequency_cm-1": 515, "symmetry": "Au", "relative_intensity": 100, "raman_active": false, "kinetic_energy": "F 76%, Ti 23%", "motion": "stretches Ti–F"}, {"frequency_cm-1": 610, "symmetry": "Ag", "relative_intensity": null, "raman_active": true, "kinetic_energy": "F 100%", "motion": "stretches In–F and Ti–F"}]}, "structure": {"cell": {"a": 5.186, "b": 5.232, "c": 5.61, "alpha": 63.3, "beta": 62.69, "gamma": 60.95}, "sites": [["In", "1a", 0, 0, 0], ["Ti", "1h", 0.5, 0.5, 0.5], ["F", "2i", 0.1274, 0.7396, 0.7493], ["F", "2i", 0.2637, 0.6277, 0.2514], ["F", "2i", 0.3813, 0.1345, 0.7393]], "relaxed_in": "r²SCAN+U (U = 1.4 eV on Ti)", "starting_structure": "a calculated one from the Alexandria database"}, "ground_state": {"method": "r²SCAN+U", "program": "dft", "energy_above_hull_meV_per_atom": 4, "magnetic_order": "ferromagnetic", "kind_of_order_is_decided_in_this_method": false}, "notes_on_the_results": {"notes": ["The second strongest line, at 498 cm⁻¹, is 83% as strong as the strongest, so a small error could make them change places.", "The Born charges, as means over directions and each element's atoms, are 3.39 for In, 3.59 for Ti and −1.16 for F. A line's dipole needn't follow from the mean Born charges, since their principal values run from −2.19 to −0.65 for F.", "The remaining notes are on the crystal's structure and ground state.", "The crystal's relaxation began in space group R-3 with 8 atoms in the primitive cell, and didn't keep that symmetry.", "The magnetic order is undecided, since the lowest states are too close to rank with confidence.", "The gap depends on the order: in r²SCAN+U and on the same k-points, another state, with opposed spins and no net moment, has a gap that is 0.14 eV wider."]}, "run_times": {"this_property": ["r²SCAN+U finite-difference Γ-point phonons with their ground state (8 atoms, 150 k-points, spin-polarised): 10 min on 16 vCPUs (Intel Xeon).", "r²SCAN+U single point with Berry-phase polarisation, 25 runs (8 atoms, 180 k-points, spin-polarised): 9 to 37 s each on 16 vCPUs, summing to 7.0 min.", "HSE06 single point (8 atoms, 48 k-points, spin-polarised): 1.9 min on 16 vCPUs (Intel Xeon).", "HSE06 DFPT permittivity and Born charges with their ground state (8 atoms, 48 k-points, further k-points of its own for the field's response, spin-polarised): 4.1 min on 16 vCPUs (AMD EPYC).", "Together these used 6.3 vCPU-hours."]}}